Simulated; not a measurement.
{"formula": "CoRh2Zn", "space_group": "P4/mmm", "property": "optical response and colour of a metal", "method": {"name": "r²SCAN", "program": "dft", "known_error": "In our tests on 21 metals, its reflectance near 633 nm missed the measured one by 4 percentage points in the median, but by 19 to 28 in copper, TiN and AuAl₂, and in an earlier test by 38 in VN."}, "notes": ["The spectrum is that of independent particles, without local fields or spin–orbit coupling. The free electrons' damping isn't calculated, but taken as 0.1 eV. The transitions between bands are smeared by 0.1 eV, and their lifetimes, which would smooth peaks and dips, are left out.", "A reflectance is a flat surface's at normal incidence, and the colour is that of its mirror reflection in daylight. They and ε are means over polarisations. The film is free-standing and has that mean ε, and the sunlight is AM1.5G. The sphere is far smaller than the wavelength, and a value for a range is a mean over photon energy.", "These are the figures of the magnetic order that is given, and can change much with that order. The plasma energy and colour can be far off if the moments are false.", "The lowest plasmon is taken as the first energy at which ε₁ rises through zero with an ε₂ under 2, or under 5 if that zero is sharp.", "The remaining notes are on the crystal's structure and ground state.", "r²SCAN puts the magnetic metals Cr, Fe and Co too low in energy beside many of their compounds, so one that has been made can seem unstable, most of all where that element is among its competing phases.", "r²SCAN can give a metal moments that are too large, or that the real one lacks, and can choose the wrong order."], "caution": "The crystal's structure or ground state is in some doubt; see the notes after the results.", "structure": {"cell": {"a": 2.985, "c": 5.922}, "sites": [["Co", "1a", 0, 0, 0], ["Rh", "2h", 0.5, 0.5, 0.2434], ["Zn", "1b", 0, 0, 0.5]], "relaxed_in": "r²SCAN", "starting_structure": "a calculated one from the Alexandria database"}, "values": {"unscreened_plasma_energy_of_free_electrons_eV": 5.21, "least_unscreened_plasma_energy_over_polarisations_eV": 4.91, "polarisation_of_plasmon_and_onset": "none, as they are those of the mean ε", "lowest_plasmon_eV": null, "interband_onset_eV": null, "reflectance_percent": {"450 nm": 62, "550 nm": 62, "633 nm": 64, "650 nm": 65}, "permittivity_at_633_nm": {"ε1": -7.9, "ε2": 27}, "interband_ε2": {"0.5 eV": 31, "0.75 eV": 30, "1 eV": 33, "1.25 eV": 45, "1.5 eV": 45, "2 eV": 26, "3 eV": 13, "5 eV": 5.4}, "plasmonic_quality_−ε1/ε2_at_633_nm": 0.3, "colour_CIELAB": {"L*": 83, "a*": 1, "b*": 0, "C*": 1}, "sunlight_absorbed_by_an_opaque_piece_percent": 36, "daylight_through_a_10_nm_film_percent": 18, "width_of_hyperbolic_range_eV": 0.0, "absorption_of_a_small_sphere_in_water_um2_per_um3": {"400 to 700 nm": 13, "700 to 1350 nm": 3.4}, "mean_interband_ε2_from_800_to_2500_nm": 37}, "ground_state": {"method": "r²SCAN", "program": "dft", "energy_above_hull_meV_per_atom": 16, "magnetic_order": "ferromagnetic"}, "notes_on_the_results": {"notes": ["The free electrons' plasma energy is 5.21 eV (5.4 across c and 4.9 along c). The mean ε₁ first rises through zero at 0.88 eV, but with an ε₂ of 36 that is too damped to count as a plasmon. The mean ε has no plasmon up to 24 eV.", "Up to 8 eV, the mean ε₂ of the transitions between bands has a local peak of 48 at 1.4 eV. It is already over 1 at 0.3 eV, the lowest energy that is looked at, so no onset is given.", "The absorption of a small sphere of it in water has no strong, clear peak between 0.5 and 5 eV, but rises to 91 μm² per μm³ by 5 eV. The sphere's plasmon needs ε₁ near −3.5 and a small ε₂.", "From 5.78 eV to 6.26 eV, ε₁ is negative for one polarisation and positive for another, and that is the widest of several such stretches. But to count as hyperbolic it has to be larger in size than ε₂ in both, and no such range is 0.05 eV wide. Within that stretch it comes nearest at 6.08 eV, where ε is 0.75 + 5.4i across c and −0.99 + 4.4i along c.", "The remaining notes are on the crystal's structure and ground state.", "The ground state leaves out spin–orbit coupling, which is strong on Rh, and can change or remove the moments, and with them the order and any gap."]}, "run_times": {"this_property": ["r²SCAN single point with independent-particle optics (4 atoms, 3,872 k-points, 33 empty bands, k·p interpolation between the k-points, spin-polarised): 19 min on 4 vCPUs (AMD EPYC)."]}}